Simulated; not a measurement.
{"formula": "MgZrMn2Ge2", "space_group": "P4mm", "property": "relaxed structure and formation energy", "method": {"name": "r²SCAN", "program": "dft", "known_error": "On magnetic metals in our tests, it missed measured formation enthalpies by 0.08 eV per atom and volumes by 2% on average. Its competing phases and elements may have used any of our builds. Put on one zero, their energies agreed within 0.13 meV per atom in nine of ten, but about one magnetic run in fifty ended in another state."}, "notes": ["A learned potential took the relaxation's first steps, and DFT finished it. No distortion of lower symmetry was looked for, except any that an order of spins or orbitals brings, so the crystal may be unstable against one.", "The hull is built from a list of measured and predicted phases of these elements, in the same method. Most of those were relaxed by a learned potential and then loosely by DFT, which in a few left the potential's cell as it was.", "In our tests the cohesive energies of 22 transition metals missed by 0.4 eV per atom on average, and a compound carries its elements' errors in proportion.", "A label such as Ge1 counts that element's sites, in the structure's order.", "Our list of phases has no other structure of this formula, so none was compared.", "r²SCAN can give a metal moments that are too large, or that the real one lacks, and can choose the wrong order.", "r²SCAN's large moments on Mn made several metals' volumes over 5% too large in our tests."], "caution": "Some of these results are doubtful; see the notes after them.", "structure": {"cell": {"a": 3.905, "c": 6.804}, "sites": [["Mg", "1a", 0, 0, 0], ["Zr", "1b", 0.5, 0.5, 0.3183], ["Mn", "2c", 0.5, 0, 0.6623], ["Ge", "1a", 0, 0, 0.4058], ["Ge", "1b", 0.5, 0.5, 0.9104]], "relaxed_in": "r²SCAN", "before_relaxation": {"source": "a calculated one from the Open Quantum Materials Database", "space_group": "P4mm", "cell": {"a": 3.836, "c": 6.719}, "sites": [["Mg", "1a", 0, 0, 0], ["Zr", "1b", 0.5, 0.5, 0.3245], ["Mn", "2c", 0.5, 0, 0.6622], ["Ge", "1a", 0, 0, 0.4222], ["Ge", "1b", 0.5, 0.5, 0.9008]]}}, "values": {"formation_energy_eV_per_atom": -0.437, "energy_above_hull_meV_per_atom": 70, "cohesive_energy_eV_per_atom": 4.04, "band_gap_eV": 0.0, "states_at_fermi_level_per_eV_per_atom": 0.26, "unenhanced_sommerfeld_coefficient_mJ_per_K2_per_mol_of_atoms": 0.61, "density_g_per_cm3": 5.93, "volume_Å3_per_atom": 17.29, "magnetic_order": "antiferromagnetic", "kind_of_order_is_decided_in_this_method": true, "net_moment_μB_per_formula_unit": 0.0, "dimensions_of_bonding": 3, "is_polar": true, "nearest_neighbours_Å": {"Mn–Ge": 2.58, "Mg–Ge": 2.76, "Zr–Ge": 2.78}, "neighbours": {"Mg": "5 Ge (1 at 2.76 and 4 at 2.83 Å), 4 Mn at 3.02 Å and 4 Zr at 3.51 Å", "Zr": "5 Ge (1 at 2.78 and 4 at 2.82 Å), 4 Mn at 3.05 Å and 4 Mg at 3.51 Å", "Mn": "4 Ge (2 at 2.58 and 2 at 2.62 Å), 4 Mn at 2.76 Å, 2 Mg at 3.02 Å and 2 Zr at 3.05 Å", "Ge1": "4 Mn at 2.62 Å, 1 Mg at 2.76 Å and 4 Zr at 2.82 Å", "Ge2": "4 Mn at 2.58 Å, 1 Zr at 2.78 Å and 4 Mg at 2.83 Å"}, "shortest_distances_of_other_pairs_Å": {"Mg–Mg": 3.9, "Zr–Zr": 3.9, "Ge–Ge": 3.9}, "lowest_mixture_of_other_formulas": [{"formula": "MgMnGe", "space_group": "P4/nmm", "share_of_atoms": 0.5, "formation_energy_eV_per_atom": -0.302, "structure_is_from": "the Materials Project"}, {"formula": "ZrMnGe", "space_group": "P-62m", "share_of_atoms": 0.5, "formation_energy_eV_per_atom": -0.711, "structure_is_by_analogy": true}], "energy_above_that_mixture_meV_per_atom": 70}, "notes_on_the_results": {"notes": ["The states at the Fermi level are averaged over about 0.1 eV. Its bands overlap so little that this average may be what gives it most of them, so they and the Sommerfeld coefficient are only rough.", "The formation energy is relative to hcp Mg, ω-Zr (lower in r²SCAN than its usual form), antiferromagnetic δ-Mn (lower in r²SCAN than its usual form) and diamond Ge.", "It has no gap, as the valence and conduction bands overlap, by at least 0.09 eV."]}, "run_times": {"relaxation_and_ground_state": ["The learned potential PET-OMat, first guess at the structure, which DFT may not use (6 atoms): 8 s on 4 vCPUs (AMD EPYC).", "r²SCAN single point, 11 runs (spin-polarised): from 10 s (6 atoms, 100 k-points) to 29 s (12 atoms, 150 k-points, light settings) on 4 vCPUs (AMD EPYC), summing to 3.2 min.", "r²SCAN single point, 3 runs (spin-polarised): from 13 s (24 atoms, 75 k-points, light settings) to 21 s (12 atoms, 486 k-points) on 16 vCPUs (AMD EPYC), summing to 47 s.", "r²SCAN relaxation, 2 runs (spin-polarised): 16 s (12 atoms, 196 k-points, 5 steps) and 23 s (6 atoms, 384 k-points, 13 steps) on 16 vCPUs (AMD EPYC).", "r²SCAN single point with band energies, 4 runs (12 atoms, 486 k-points, spin-polarised): from 19 s (bands at 11 k-points) to 65 s (bands at 350 k-points) on 16 vCPUs (AMD EPYC), summing to 2.2 min.", "Together these used 72 vCPU-minutes."]}}